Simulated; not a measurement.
{"formula": "AgCd2GaSe4", "space_group": "I-42m", "property": "phonon spectrum", "method": {"name": "harmonic phonons by finite displacements in r²SCAN+rVV10", "program": "The DFT code for the forces and phonopy 4.13 for the interpolation, with our own scripts for the force constants and sums", "known_error": "In our tests of r²SCAN on insulators without moments, the highest optical frequency at Γ, without any longitudinal shift, was typically 1.3% from the measured one (91 crystals) and the entropy at 298 K 1.2% (62), with nine in ten within about 6 and 4%, but one soft polar mode was 30% too low."}, "notes": ["The force constants are from frozen waves at 4 distinct wavevectors, on a superlattice that is at least 12 Å across.", "The LO–TO splitting is from Born charges and ε∞ found by perturbation theory with r²SCAN.", "The optical frequencies at Γ are without the shift of the longitudinal modes.", "The sums over the modes are given whether or not the crystal survives to each temperature, and leave out anharmonicity and thermal expansion.", "An instability between the calculated wavevectors could be missed, as could a weak one to a uniform strain.", "The Debye temperature is that of a Debye spectrum with the same mean frequency, and can lie far from the usual one, which rests on the sound waves.", "The dispersion's lines are in the reciprocal axes of the conventional cell, and run from Γ up to the wave that doubles the primitive cell. A point with * is interpolated, which is least sure for the lowest branches, and can make a real mode imaginary. At ζ = 0 the longitudinal modes have their shift for that direction.", "Wavevectors q are in the reciprocal axes of the conventional cell.", "The remaining notes are on the crystal's structure and ground state.", "r²SCAN+rVV10 puts Cu's and Ag's filled d levels too high, so such a compound's gap is typically 0.6 to 1.1 eV too narrow, and can close."], "values": {"has_imaginary_modes": false, "highest_frequency_cm-1": 258, "optical_frequencies_at_gamma_cm-1": [29, 29, 50, 51, 70, 70, 125, 125, 146, 157, 158, 169, 175, 175, 185, 185, 199, 203, 237, 242, 242], "highest_longitudinal_frequency_at_gamma_cm-1": 258, "frequencies_at_zone_boundary_cm-1": {"q = (0, 0, 1)": [29, 29, 35, 38, 38, 44, 56, 56, 92, 104, 132, 132, 153, 173, 173, 174, 183, 188, 188, 189, 211, 245, 245, 253], "q = (1/2, 1/2, 0)": [29, 31, 31, 34, 41, 42, 60, 64, 104, 114, 127, 136, 154, 160, 163, 171, 177, 186, 189, 201, 208, 242, 245, 248], "q = (1/2, 0, 1/2)": [31, 32, 41, 44, 46, 58, 64, 66, 96, 103, 115, 130, 157, 162, 167, 170, 182, 187, 194, 199, 206, 235, 249, 253]}, "dispersion_cm-1": {"(ζ, 0, 0)": {"ζ = 0": [0, 0, 0, 29, 29, 50, 51, 70, 71, 125, 129, 146, 157, 158, 169, 175, 175, 185, 199, 199, 203, 237, 242, 258], "ζ = 1/4*": [21, 26, 34, 34, 46, 50, 56, 68, 69, 118, 123, 144, 158, 159, 168, 172, 175, 186, 197, 202, 204, 235, 245, 256], "ζ = 1/2*": [31, 38, 38, 39, 49, 60, 61, 65, 90, 110, 114, 131, 158, 160, 169, 170, 179, 188, 194, 201, 206, 236, 249, 253], "ζ = 3/4*": [32, 35, 37, 42, 46, 47, 56, 62, 95, 110, 123, 125, 156, 164, 171, 172, 185, 187, 190, 195, 208, 242, 248, 251], "ζ = 1": [29, 29, 35, 38, 38, 44, 56, 56, 92, 104, 132, 132, 153, 173, 173, 174, 183, 188, 188, 189, 211, 245, 245, 253]}, "(ζ, ζ, 0)": {"ζ = 0": [0, 0, 0, 29, 29, 50, 51, 70, 71, 125, 129, 146, 157, 158, 169, 175, 175, 185, 199, 199, 203, 237, 242, 258], "ζ = 1/8*": [16, 20, 30, 33, 35, 49, 54, 68, 71, 122, 124, 146, 158, 159, 168, 174, 175, 185, 198, 202, 203, 236, 243, 257], "ζ = 1/4*": [28, 30, 35, 36, 47, 58, 60, 62, 72, 112, 124, 143, 158, 161, 165, 172, 176, 184, 199, 199, 204, 237, 245, 254], "ζ = 3/8*": [29, 33, 34, 37, 44, 47, 60, 64, 92, 112, 126, 139, 156, 162, 163, 170, 177, 184, 194, 201, 206, 239, 247, 249], "ζ = 1/2": [29, 31, 31, 34, 41, 42, 60, 64, 104, 114, 127, 136, 154, 160, 163, 171, 177, 186, 189, 201, 208, 242, 245, 248]}, "(0, 0, ζ)": {"ζ = 0": [0, 0, 0, 29, 29, 50, 51, 70, 70, 125, 125, 146, 158, 169, 175, 175, 175, 185, 185, 199, 203, 242, 242, 255], "ζ = 1/4*": [11, 11, 25, 30, 30, 48, 51, 68, 68, 126, 126, 142, 157, 170, 174, 175, 175, 185, 185, 202, 202, 242, 242, 254], "ζ = 1/2*": [21, 21, 32, 32, 43, 44, 57, 63, 63, 129, 129, 132, 155, 173, 174, 174, 174, 187, 187, 199, 206, 243, 243, 254], "ζ = 3/4*": [27, 27, 35, 35, 38, 44, 58, 58, 77, 117, 131, 131, 153, 173, 173, 174, 178, 188, 188, 193, 209, 244, 244, 253], "ζ = 1": [29, 29, 35, 38, 38, 44, 56, 56, 92, 104, 132, 132, 153, 173, 173, 174, 183, 188, 188, 189, 211, 245, 245, 253]}}, "density_of_states": {"bin_width_cm-1": 20, "percent_of_modes": [0, 15, 12, 7, 2, 6, 7, 6, 14, 13, 6, 3, 10]}, "mean_frequency_cm-1": 132, "mean_frequency_by_element_cm-1": {"Ag": 73, "Cd": 99, "Ga": 176, "Se": 152}, "debye_temperature_of_the_mean_frequency_K": 253, "widest_gap_cm-1": 24, "branch_groups": [{"branches": 12, "range_cm-1": [0, 146], "kinetic_energy_percent": {"Cd": 35, "Se": 32, "Ag": 22, "Ga": 10}}, {"branches": 9, "range_cm-1": [153, 211], "kinetic_energy_percent": {"Se": 75, "Cd": 20}}, {"branches": 3, "range_cm-1": [235, 258], "kinetic_energy_percent": {"Ga": 54, "Se": 45}}], "zero_point_energy_meV_per_atom": 24.6, "vibrational_free_energy_meV_per_atom": {"50 K": 23, "100 K": 16, "200 K": -11, "298 K": -49, "600 K": -211, "1000 K": -484}, "vibrational_entropy_J_per_K_mol_atoms": {"50 K": 8.4, "100 K": 18.3, "200 K": 32.7, "298 K": 42.0, "600 K": 59.1, "1000 K": 71.7}, "isochoric_heat_capacity_J_per_K_mol_atoms": {"50 K": 10.7, "100 K": 18.1, "200 K": 22.7, "298 K": 23.9, "600 K": 24.7, "1000 K": 24.8}, "isochoric_specific_heat_at_298_K_J_per_g_K": 0.266, "mean_on_site_force_constant_N_per_m": {"Ag": 48, "Cd": 90, "Ga": 154, "Se": 128}, "rms_displacement_along_one_axis_at_298_K_Å": {"Ag": 0.185, "Cd": 0.148, "Ga": 0.117, "Se": 0.127}, "rms_displacement_along_one_axis_at_0_K_Å": {"Ag": 0.056, "Cd": 0.048, "Ga": 0.045, "Se": 0.046}, "rms_displacement_by_axis_at_298_K_Å": {"Ag": {"c": 0.194, "perpendicular to c": 0.181}, "Cd": {"c": 0.15, "perpendicular to c": 0.147}, "Ga": {"c": 0.113, "perpendicular to c": 0.118}, "Se": {"c": 0.132, "perpendicular to c": 0.125}}}, "structure": {"cell": {"a": 6.053, "c": 11.533}, "sites": [["Ag", "2a", 0, 0, 0], ["Cd", "4d", 0, 0.5, 0.25], ["Ga", "2b", 0, 0, 0.5], ["Se", "8i", 0.2334, 0.2334, 0.383]], "relaxed_in": "r²SCAN+rVV10", "starting_structure": "a calculated one from the Alexandria database"}, "ground_state": {"method": "r²SCAN+rVV10", "program": "dft", "energy_above_hull_meV_per_atom": 2, "magnetic_order": "none"}, "notes_on_the_results": {"notes": ["The zone's boundary is listed only where a wave doubles the cell. The softest mode there has 54% of its kinetic energy on Ag, 32% on Se and 14% on Cd, and moves the atoms mostly perpendicular to c. Ag moves furthest."]}, "run_times": {"this_property": ["r²SCAN+rVV10 single point (8 atoms, 256 k-points): 26 s on 4 vCPUs (AMD EPYC).", "r²SCAN+rVV10 single point, 34 runs: from 13 s (8 atoms, 256 k-points) to 47 s (16 atoms, 128 k-points) on 16 vCPUs (AMD EPYC), summing to 18 min.", "r²SCAN DFPT permittivity and Born charges with their ground state (8 atoms, 5×5×5 k-mesh, further k-points of its own for the field's response): 40 s on 16 vCPUs (AMD EPYC).", "phonopy, phonon spectrum and thermal properties from given force constants (8 atoms): 2 s on 4 vCPUs (AMD EPYC).", "phonopy, phonon density of states from given force constants (8 atoms): 2 s on 4 vCPUs (AMD EPYC).", "phonopy, phonon dispersion from given force constants (8 atoms): 1 s on 4 vCPUs (AMD EPYC).", "Together these used 5.0 vCPU-hours."]}}